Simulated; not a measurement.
{"formula": "LaCuS2", "space_group": "P2_1/c", "property": "elastic stiffness", "method": {"name": "r²SCAN, from the stresses under strains of about 1% with the atoms relaxed, at 0 K", "program": "dft", "known_error": "In our tests of r²SCAN on semiconductors and insulators without moments, the bulk modulus was typically 6% from the measured one (167 crystals), and the shear modulus 4%, mostly too high (57)."}, "notes": ["The constants are the independent ones, in Voigt's notation, with x along a and y in the plane of a and b.", "The first three moduli are a polycrystal's, as Hill's means of Reuss's and Voigt's bounds, and they give the sound speeds and the Debye temperature. The hydrostatic bulk modulus is a single crystal's, in the limit of zero pressure. The minimum conductivity is Cahill's estimate of what vibrations alone would carry in the same solid fully disordered, at high temperature, and isn't the crystal's.", "An elastically stable crystal can still have unstable vibrations.", "The remaining notes are on the crystal's structure and ground state.", "A real form can lie above another if it is made at high pressure or temperature. DFT can also misrank two forms, as r²SCAN puts rutile above anatase, and hcp Co above bcc.", "r²SCAN puts Cu's and Ag's filled d levels too high, so such a compound's gap is typically 0.6 to 1.1 eV too narrow, and can close."], "caution": "The crystal's structure or ground state is in some doubt; see the notes after the results.", "values": {"bulk_modulus_GPa": 71.4, "shear_modulus_GPa": 38.9, "young_modulus_GPa": 98.8, "poisson_ratio": 0.27, "elastically_stable": true, "elastic_constants_GPa": {"C11": 101, "C12": 54.4, "C13": 48.2, "C22": 143, "C23": 41.6, "C33": 115, "C44": 42.2, "C55": 35.8, "C66": 50.7, "C15": 3.2, "C25": -4.4, "C35": -4.0, "C46": -4.4}, "density_g_per_cm3": 5.33, "hydrostatic_bulk_modulus_GPa": 70.8, "bulk_modulus_bounds_GPa": [70.8, 72.0], "shear_modulus_bounds_GPa": [37.8, 40.1], "universal_anisotropy_index": 0.32, "bulk_over_shear_modulus": 1.83, "young_moduli_along_x_y_z_GPa": [69.2, 111, 89.2], "linear_compressibilities_along_x_y_z_per_TPa": [5.62, 3.37, 5.14], "longitudinal_sound_speed_km_per_s": 4.81, "transverse_sound_speed_km_per_s": 2.7, "mean_sound_speed_km_per_s": 3.01, "debye_temperature_K": 326, "minimum_lattice_thermal_conductivity_W_per_m_K": 0.75}, "measured": ["Measured: density 5.3 g/cm³ (monoclinic, single crystal, X-ray density)."], "structure": {"cell": {"a": 6.618, "b": 7.311, "c": 6.929, "beta": 98.05}, "sites": [["La", "4e", 0.1898, 0.0534, 0.301], ["Cu", "4e", 0.4258, 0.6608, 0.4496], ["S", "4e", 0.092, 0.7261, 0.4984], ["S", "4e", 0.4156, 0.1173, 0.725]], "relaxed_in": "r²SCAN", "starting_structure": "a measured one from the Crystallography Open Database"}, "ground_state": {"method": "r²SCAN", "program": "dft", "energy_above_hull_meV_per_atom": 12, "magnetic_order": "none"}, "notes_on_the_results": {"notes": ["The remaining notes are on the crystal's structure and ground state.", "The crystal lies 12 meV per atom above another structure of this formula, one from our own calculations in space group Pnma."]}, "run_times": {"this_property": ["r²SCAN relaxation in a fixed cell for the elastic constants, 9 runs (16 atoms, 60 k-points): from 7 s (1 step) to 33 s (5 steps) on 16 vCPUs (AMD EPYC), summing to 2.6 min."]}}